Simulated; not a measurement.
{"material": "I4₁/amd Sn(100) on P6₃/mmc Hf(10-11)", "family": "joints between two conductors", "design": {"substrate": "Hf", "film": "Sn", "fit": 1}, "method": "One abrupt interface between two stoichiometric slabs in vacuum, at 0 K, with the film strained to the substrate. Indices are on the axes of each space group's standard setting. Each crystal was relaxed beforehand in r²SCAN+rVV10 in VASP. The learned potential PET-MAD ranked its faces and endings, and with D3 chose the arrangement, and but for magnetic metals and some other magnets set the film's thinning and inner displacements and each slab's far face, which DFT holds as they are. r²SCAN+rVV10 in our DFT code (PAW, 480 eV, dipole correction) relaxed up to 6 Å on each side of the interface, and the same atoms of each slab alone, for up to three pairs of endings. The values are those of the pair with the highest work of separation less the cost of its two cuts, which is the potential's less what the bare slabs gain in DFT.", "check_against_measurements": {"summary": "The works were compared with published values for 30 pairs. The 6 pairs of solid elements, whose values rest on estimated surface energies, were 0.27 J/m² off (root mean square), but the 24 of a metal on a carbide, nitride or boride, mostly measured as liquid drops and then raised by 28% (the median by which the solid metals' calculated surface energies exceed their liquids' measured surface tensions), were 1.3 J/m² too high on average, and their differences hardly beat predicting none (1.15 against 1.26 J/m²). The work functions of 41 faces, nearly all of elements, were 0.31 eV off, and 0.11 eV too low on average. Works between other compounds, and the distance, are unchecked. About a fifth of the library was added after this comparison: most of its magnets, ordered alloys and semimetals, every crystal of over 24 atoms, and those with Pr, Nd or a noble gas.", "properties": {"work of separation": {"bar": "missed, with an error in a change of 1.18 J/m², against a bar of 0.45 and 1.44 for predicting no change", "least_change_taken_as_resolved": "1.45 J/m²"}, "contact potential": {"bar": "missed, with an error in a change of 0.41 eV, against a bar of 0.30 and 0.82 for predicting no change", "least_change_taken_as_resolved": "0.45 eV"}}}, "warnings": ["Nothing tests how far the two crystals would react in time, or whether this interface could be grown. Other faces, endings or oxygen contents can give very different values."], "substrate": {"formula": "Hf", "space_group": "P6_3/mmc", "lattice_lengths_A": [3.183, 3.183, 5.022], "face": "(10-11)", "cells_in_the_ending": 1, "outer_planes_before_relaxing": "Hf, Hf at 0.4 Å, Hf at 2.4 Å, Hf at 2.8 Å", "bare_work_function_eV": 4.04}, "film": {"formula": "Sn", "space_group": "I4_1/amd", "lattice_lengths_A": [5.836, 5.836, 3.185], "face": "(100)", "cells_in_the_ending": 1, "outer_planes_before_relaxing": "Sn₂, Sn₂ at 2.9 Å", "note": "The lattice lengths are the unstrained crystal's, and the bare levels the strained film's.", "bare_work_function_eV": 4.18}, "fit": "2 cells of Sn(100) on 2 of Hf(10-11), with [001] along [1-210], in 36.5 Å² and 36 atoms; the film is strained by −0.1% and −1.8% in the plane and +0.9% along its normal", "values": {"work_of_separation_J_per_m2": 3.09, "shortest_distance_across_A": 2.98, "contact_potential_eV": 0.15}, "standard_errors": {}, "definitions": {"work_of_separation_J_per_m2": "The energy to part the interface into two relaxed slabs, with the film still strained.", "shortest_distance_across_A": "The shortest distance between an atom of the substrate and one of the film.", "contact_potential_eV": "The film's work function less the substrate's, on the bare faces that join."}, "search": ["the learned potential PET-MAD, with D3's dispersion, relaxed 32 placings, and has a work of separation of 3.20 J/m² for this one", "Hf ends, before relaxing and in one cell of its face, in Hf, Hf at 0.4 Å, Hf at 2.4 Å, Hf at 2.8 Å", "Sn ends, before relaxing and in one cell of its face, in Sn₂, Sn₂ at 2.9 Å"], "other_endings": [], "bonding": "shortest distance across 2.98 Å (Sn–Hf, the film's atom first); contacts within 1.17 times their covalent radii and 0.7 Å of both atoms' shortest: Sn–Hf 38.4 per nm² at 2.98–3.39 Å", "structure": {"cell_A": [[3.183, 0.0, 0.0], [0.0, 11.457, 0.0], [0.0, 0.0, 34.56]], "symbols": "Hf Hf Hf Hf Hf Hf Hf Hf Hf Hf Hf Hf Hf Hf Hf Hf Hf Hf Hf Hf Sn Sn Sn Sn Sn Sn Sn Sn Sn Sn Sn Sn Sn Sn Sn Sn", "substrate_atoms": 20, "positions_from_the_learned_potential_A": [[0.0, 1.16, 6.77], [3.18, 4.31, 7.14], [1.59, 2.43, 9.02], [1.59, 5.52, 9.49], [0.0, 3.73, 11.51], [1.59, 1.09, 11.91], [1.61, 5.05, 13.94], [0.03, 2.4, 14.32], [1.52, 0.58, 16.32], [1.74, 3.63, 16.72], [1.59, 6.89, 6.77], [1.59, 10.04, 7.14], [0.0, 8.16, 9.02], [3.18, 11.25, 9.49], [1.59, 9.46, 11.51], [3.18, 6.82, 11.91], [3.16, 10.77, 13.94], [1.58, 8.12, 14.32], [0.09, 6.3, 16.33], [3.06, 9.36, 16.72], [1.07, 10.46, 27.79], [2.33, 1.86, 27.79], [2.73, 1.86, 24.83], [0.66, 10.45, 24.83], [1.4, 10.53, 21.92], [2.62, 1.88, 21.77], [3.1, 1.75, 18.75], [1.4, 10.47, 19.03], [1.07, 4.73, 27.79], [2.33, 7.59, 27.79], [2.73, 7.59, 24.83], [0.66, 4.72, 24.83], [1.19, 4.68, 21.88], [1.95, 7.59, 21.74], [1.69, 7.47, 18.73], [0.18, 4.74, 19.07]], "relaxed_positions_A": [[0.0, 1.16, 6.77], [3.18, 4.31, 7.14], [1.59, 2.43, 9.02], [1.59, 5.52, 9.49], [0.0, 3.73, 11.51], [1.59, 1.09, 11.91], [1.62, 5.05, 13.96], [0.04, 2.41, 14.29], [1.46, 0.61, 16.33], [1.93, 3.65, 16.71], [1.59, 6.89, 6.77], [1.59, 10.04, 7.14], [0.0, 8.16, 9.02], [3.18, 11.25, 9.49], [1.59, 9.46, 11.51], [3.18, 6.82, 11.91], [3.16, 10.77, 13.95], [1.56, 8.14, 14.29], [0.15, 6.33, 16.35], [2.88, 9.38, 16.71], [1.0, 10.42, 27.73], [2.26, 1.83, 27.73], [2.66, 1.83, 24.77], [0.59, 10.42, 24.77], [1.35, 10.46, 21.87], [2.61, 1.82, 21.68], [3.12, 1.78, 18.73], [1.24, 10.48, 19.02], [1.0, 4.69, 27.73], [2.26, 7.56, 27.73], [2.66, 7.55, 24.77], [0.59, 4.69, 24.77], [1.17, 4.59, 21.83], [1.93, 7.53, 21.68], [1.66, 7.52, 18.73], [0.34, 4.75, 19.05]], "largest_force_eV_per_A": 0.03}, "run_times": ["structure search with the learned potential PET-MAD and D3 (36 atoms): 82 s on 16 vCPUs (AMD EPYC).", "r²SCAN+rVV10 relaxation of a slab in our DFT code, 3 runs (16 to 36 atoms): 33 to 82 s each on 16 vCPUs (AMD EPYC).", "r²SCAN+rVV10 single point of a slab in our DFT code, 3 runs (16 to 36 atoms): 26 to 122 s each on 16 vCPUs (AMD EPYC)."]}